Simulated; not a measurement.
{"formula": "Bi2CoPd3O8", "space_group": "P-1", "property": "relaxed structure and formation energy", "method": {"name": "r²SCAN+U (U = 2.3 eV on Co)", "program": "dft", "known_error": "On oxides and halides with a U in our tests, it missed measured formation enthalpies by 0.03 eV per atom and volumes by 1% on average. Its competing phases and elements may have used any of our builds. Put on one zero, their energies agreed within 0.13 meV per atom in nine of ten, but about one magnetic run in fifty ended in another state."}, "notes": ["A learned potential took the relaxation's first steps, and DFT finished it. No distortion of lower symmetry was looked for, except any that an order of spins or orbitals brings, so the crystal may be unstable against one.", "The values with spin–orbit coupling rest on a further run, with no atom moved. All the others leave it out. In our tests on four compounds of Pb, formation energies lay 0.12 eV per atom below measured enthalpies on average without the coupling, and 0.03 below with it.", "The hull is built from a list of measured and predicted phases of these elements, in the same method. Most of those were relaxed by a learned potential and then loosely by DFT, which in a few left the potential's cell as it was.", "The energies of the metals with a U, and of O₂, F₂ and Cl₂, each have a shift that is fitted to measured formation enthalpies.", "The states at the Fermi level are averaged over about 0.1 eV.", "A label such as Pd1 counts that element's sites, in the structure's order.", "Our list of phases has no other structure of this formula, so none was compared."], "caution": "Some of these results are doubtful; see the notes after them.", "structure": {"cell": {"a": 5.433, "b": 5.915, "c": 6.503, "alpha": 114.77, "beta": 96.78, "gamma": 109.14}, "sites": [["Bi", "2i", 0.3623, 0.7546, 0.6592], ["Co", "1a", 0, 0, 0], ["Pd", "1b", 0, 0, 0.5], ["Pd", "1c", 0, 0.5, 0], ["Pd", "1e", 0.5, 0.5, 0], ["O", "2i", 0.0213, 0.3534, 0.231], ["O", "2i", 0.1376, 0.903, 0.2199], ["O", "2i", 0.3405, 0.358, 0.6514], ["O", "2i", 0.3644, 0.1445, 0.9942]], "relaxed_in": "r²SCAN+U (U = 2.3 eV on Co)", "before_relaxation": {"source": "a guess, made by putting other elements into another crystal's structure, and relaxing or resizing it with learned potentials", "space_group": "P-1", "cell": {"a": 5.464, "b": 5.913, "c": 6.505, "alpha": 115.27, "beta": 96.24, "gamma": 109.49}, "sites": [["Bi", "2i", 0.3637, 0.7538, 0.6584], ["Co", "1a", 0, 0, 0], ["Pd", "1b", 0, 0, 0.5], ["Pd", "1c", 0, 0.5, 0], ["Pd", "1e", 0.5, 0.5, 0], ["O", "2i", 0.0246, 0.3559, 0.2322], ["O", "2i", 0.1365, 0.9051, 0.2189], ["O", "2i", 0.3421, 0.3559, 0.6505], ["O", "2i", 0.3616, 0.1429, 0.9928]]}}, "values": {"formation_energy_eV_per_atom": -1.055, "energy_above_hull_meV_per_atom": 0, "band_gap_eV": 0.0, "states_at_fermi_level_per_eV_per_atom": 0.2, "unenhanced_sommerfeld_coefficient_mJ_per_K2_per_mol_of_atoms": 0.48, "density_g_per_cm3": 8.97, "volume_Å3_per_atom": 12.22, "magnetic_order": "none", "list_of_orders": [{"order": "no moments", "energy_meV_per_magnetic_atom": 0}, {"order": "parallel spins (2.9 μB on Co)", "energy_meV_per_magnetic_atom": 906}, {"order": "spins opposed in all of the Co–Co pairs at 5.43 Å and all at 5.91 Å (2.9 μB on Co)", "energy_meV_per_magnetic_atom": 922}, {"order": "spins opposed in none of the Co–Co pairs at 5.43 Å and all at 5.91 Å (2.9 μB on Co)", "energy_meV_per_magnetic_atom": 926}], "formation_energy_with_spin_orbit_eV_per_atom": -0.994, "band_gap_with_spin_orbit_eV": 0.0, "states_at_fermi_level_with_spin_orbit_per_eV_per_atom": 0.21, "dimensions_of_bonding": 3, "is_polar": false, "nearest_neighbours_Å": {"Co–O": 1.89, "Pd–O": 1.97, "Bi–O": 2.26}, "neighbours": {"Bi": "7 O at 2.26 to 2.73 Å and 1 Pd at 3.12 Å", "Co": "6 O (2 at 1.89, 2 at 1.91 and 2 at 1.95 Å) [CoO₆ octahedron, angles 82 to 98°]", "Pd1": "4 O (2 at 1.98 and 2 at 2.03 Å) and 2 Bi at 3.12 Å [PdO₄ square, angles 85 to 95°]", "Pd2": "4 O (2 at 2.00 and 2 at 2.03 Å) and 2 Pd at 2.72 Å [PdO₄ square, angles 78 to 102°]", "Pd3": "4 O (2 at 1.97 and 2 at 2.01 Å) and 2 Pd at 2.72 Å [PdO₄ square, angles 82 to 98°]", "O1": "1 Co at 1.95 Å, 1 Pd at 2.03 Å and 2 Bi at 2.26 and 2.68 Å", "O2": "1 Co at 1.91 Å, 2 Pd at 1.98 and 2.00 Å and 1 Bi at 2.58 Å", "O3": "2 Pd at 2.01 and 2.03 Å (112° apart) and 2 Bi at 2.29 and 2.73 Å", "O4": "1 Co at 1.89 Å, 1 Pd at 1.97 Å (Co–O–Pd 117°) and 2 Bi at 2.27 and 2.41 Å"}, "shortest_distances_of_other_pairs_Å": {"Co–Pd": 2.96, "Bi–Co": 3.33, "Bi–Bi": 3.73}, "lowest_mixture_of_other_formulas": [{"formula": "BiPd2O4", "space_group": "P-1", "share_of_atoms": 0.667, "formation_energy_eV_per_atom": -0.946, "structure_is_from": "the Materials Project"}, {"formula": "Co3O4", "space_group": "Fd-3m", "share_of_atoms": 0.167, "formation_energy_eV_per_atom": -1.309, "structure_is_from": "the Materials Project"}, {"formula": "Bi2PdO4", "space_group": "P4/ncc", "share_of_atoms": 0.167, "formation_energy_eV_per_atom": -1.184, "structure_is_from": "the Materials Project"}], "energy_above_that_mixture_meV_per_atom": -9}, "notes_on_the_results": {"notes": ["Through its 7 O, Bi shares edges with 3 Bi, 2 Co and 2 Pd, and corners with 1 Co and 6 Pd. Through its 6 O, Co shares edges with 4 Bi and 2 Pd, and corners with 2 Bi and 4 Pd. Through its 4 O, Pd1 shares edges with 2 Bi, and corners with 2 Bi, 2 Co and 4 Pd (Pd–O–Pd 112 to 115°). Through its 4 O, Pd2 shares edges with 2 Co, and corners with 6 Bi and 2 Pd (Pd–O–Pd 115°). Through its 4 O, Pd3 shares edges with 2 Bi, and corners with 4 Bi, 2 Co and 2 Pd (Pd–O–Pd 112°).", "The formation energy is relative to rhombohedral Bi, Co's fitted energy, fcc Pd (ferromagnetic in r²SCAN, unlike the real metal; the moments lower that metal by about 10 meV per Pd atom) and O₂'s fitted energy.", "The relaxed crystal is itself among the listed phases, one built by analogy with a form of Bi₂Pd₃PtO₈.", "This is the lowest state found from 18 collinear starts. The list's distances and energies, per Co, are from rougher runs with fewer k-points, on the structure relaxed from parallel spins. With the two compared states relaxed and with the full k-points, this state lies 247 meV per Co below parallel spins. The list leaves out further states, from +926 up.", "Occupations of the d shells' natural orbitals, out of 1 for each spin, with U = 2.3 eV on Co: Co, 0.99 × 2, 0.98, 0.35, 0.33 in both spins.", "A run that starts from free atoms' orbitals, with high parallel spins, ends instead in another metallic state with moments of 2.9 μB. That lies 65 meV per atom above the lowest state that a search of the orbitals finds, with both on a starting guess that a learned potential had relaxed and DFT hadn't.", "Its Fermi level lies about 0.8 eV below a gap of about 0.5 eV, with 1 hole between them for every 14 atoms.", "The crystal comes out as a metal with its U, which suits insulators: a U favours moments, and an order of charges or orbitals that would open a gap can be missed."]}, "run_times": {"relaxation_and_ground_state": ["The learned potential PET-OMat, first guess at the structure, which DFT may not use (14 atoms): 14 s on 4 vCPUs (AMD EPYC).", "r²SCAN+U single point, 11 runs (14 atoms, spin-polarised): from 30 s (64 k-points) to 50 s (48 k-points) on 4 vCPUs (AMD EPYC), summing to 7.3 min.", "r²SCAN+U single point, 42 runs: from 9 s (14 atoms, 175 k-points, light settings) to 2.7 min (28 atoms, 288 k-points, spin-polarised) on 16 vCPUs (AMD EPYC), summing to 24 min.", "r²SCAN+U search for the lowest filling of the orbitals, 2 runs (14 atoms, 3×3×3 k-mesh, spin-polarised, light settings): 4.3 to 8.8 min each on 4 vCPUs (AMD EPYC).", "r²SCAN+U relaxation, 8 runs: from 27 s (14 atoms, 252 k-points, 7 steps) to 3.5 min (28 atoms, 120 k-points, spin-polarised, 8 steps) on 16 vCPUs, summing to 16 min.", "r²SCAN+U single point with band energies (14 atoms, 576 k-points, bands at 684 k-points): 48 s on 16 vCPUs (AMD EPYC).", "r²SCAN+U single point with density of states (14 atoms, 150 k-points, 1,200-point k-mesh for the density of states): 16 s on 16 vCPUs (AMD EPYC).", "r²SCAN+U+SOC single point with density of states (14 atoms, 150 k-points, 1,200-point k-mesh for the density of states): 2.0 min on 16 vCPUs (AMD EPYC).", "Together these used 13 vCPU-hours."]}}